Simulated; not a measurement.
{"formula": "HgBF4", "space_group": "C2/m", "property": "refractive index and optical absorption", "method": {"name": "r²SCAN+rVV10 by independent particles, moved to HSE06's gap, without excitons, local fields, phonons or spin–orbit coupling", "program": "dft", "known_error": "In our tests on three crystals of molecules or rare-gas atoms the refractive index was 6 to 9% too high, partly because their relaxed cells are denser than the measured ones."}, "notes": ["Local fields, which are strong in a molecule or a molecular ion, would lower the index most along its bonds, and can halve the birefringence. If p, d or f levels of Hg form a band edge, spin–orbit coupling mixes them, which can shrink the spread between polarisations.", "The onsets rest on HSE06's gap, which is too narrow in such crystals, and leave out excitons, which lower a real edge and so take back much of that error, or reverse it. In our two tests, that gap lay 0.3 and 0.4 eV above the measured edge of absorption.", "Coordinates of k are in the reciprocal axes of the conventional cell.", "The remaining notes are on the crystal's structure and ground state.", "In a crystal of molecules, the gap in r²SCAN+rVV10 was typically 35 to 45% narrower than by G₀W₀ in our tests."], "structure": {"cell": {"a": 6.861, "b": 6.786, "c": 7.81, "beta": 115.65}, "sites": [["Hg", "4i", 0.0681, 0, 0.1786], ["B", "4i", 0.3926, 0, 0.6811], ["F", "4i", 0.211, 0, 0.5004], ["F", "4i", 0.3172, 0, 0.8192], ["F", "8j", 0.019, 0.3326, 0.6974]], "relaxed_in": "r²SCAN+rVV10", "starting_structure": "a guess, made by putting other elements into another crystal's structure, and relaxing or resizing it with learned potentials"}, "values": {"refractive_index_at_long_wavelengths": 1.65, "electronic_permittivity": 2.72, "refractive_index_at_589_nm": 1.68, "refractive_index_at_589_nm_by_polarisation": {"along b": 1.59, "at 4° from a": 1.59, "nearly perpendicular to the ab plane": 1.86}, "birefringence_at_long_wavelengths": 0.22, "birefringence_at_589_nm": 0.27, "abbe_number": 25, "onset_of_direct_absorption_at_1_per_μm_eV": 4.54, "onset_above_band_gap_eV": 0.39, "onset_of_direct_absorption_at_10_per_μm_eV": 4.64, "direct_absorption_at_589_nm_per_μm": 0, "efficiency_of_an_ideal_solar_cell_0.5_μm_thick_by_direct_absorption_percent": 0.0}, "ground_state": {"method": "r²SCAN+rVV10", "program": "dft", "energy_above_hull_meV_per_atom": 0, "magnetic_order": "none"}, "notes_on_the_results": {"notes": ["Every transition is moved up by 0.83 eV, which makes the least direct gap 4.54 eV, as in HSE06. The band gap in HSE06 is 4.15 eV, and without phonons nothing is absorbed between the two.", "The transition across r²SCAN+rVV10's least direct gap, at the zone-boundary point k = (0, 0, 0.5), is allowed: its Kane energy 2|p|²/m is 2.31 eV, as a mean over polarisations.", "Some polarisation reaches 1 per μm at 4.54 eV, and each has done so by 6.22 eV. But they don't all reach it at once until 6.40 eV.", "Up to 12 eV, the mean ε₂, smoothed by 0.1 eV, has peaks of 5.8 at 5.1 eV, 3.0 at 7.6 eV and 1.6 at 9.4 eV."]}, "run_times": {"this_property": ["HSE06 single point with band energies (12 atoms, 45 k-points, bands at 6 k-points): 13 s on 16 vCPUs (Intel Xeon).", "r²SCAN+rVV10 single point with independent-particle optics (12 atoms, 96 k-points, 48-point k-mesh for the optics, 87 bands, k·p interpolation between the k-points): 67 s on 4 vCPUs (Intel Xeon).", "r²SCAN+rVV10 single point with independent-particle optics (12 atoms, 96 k-points, 1 k-point for the optics, 22 empty bands): 37 s on 4 vCPUs (Intel Xeon).", "Together these used 10 vCPU-minutes."]}}